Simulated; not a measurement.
{"formula": "Ca3Pt3Tl2Pb", "space_group": "Amm2", "property": "Bader charges", "method": {"name": "r²SCAN, with Bader's analysis of the density", "program": "our DFT code", "known_error": "In our tests on over 100 crystals, our DFT code's and VASP's mean charges of an element differed by 0.01 e in the median, and by about 0.3 e at most, in perchlorates, where our DFT code's match a calculation with all the electrons."}, "notes": ["Sites are numbered by element in the order of the structure's list, and are given only where an element's atoms differ by 0.05 e or more.", "A Bader charge is not an oxidation state: in a salt it's usually smaller, and in an alloy it also counts how the atoms share the space.", "Our own script averages the atoms' charges, and gives any maximum of the density on a bond between two like atoms of a non-metal or metalloid to those atoms.", "Electrons between the atoms, as in an electride, count as an atom's unless the density has a maximum there.", "The values leave out spin–orbit coupling."], "structure": {"cell": {"a": 4.023, "b": 13.435, "c": 7.679}, "sites": [["Ca", "2a", 0, 0, 0], ["Ca", "4d", 0, 0.2032, 0.3986], ["Pt", "2a", 0, 0, 0.5993], ["Pt", "4e", 0.5, 0.165, 0.1028], ["Tl", "4e", 0.5, 0.1331, 0.7305], ["Pb", "2b", 0.5, 0, 0.339]], "relaxed_in": "r²SCAN", "starting_structure": "a calculated one from the Open Quantum Materials Database"}, "values": {"mean_charges_e": {"Ca": 1.41, "Pt": -1.35, "Tl": -0.1, "Pb": 0.02}, "charges_of_unlike_sites_e": {"Pt1": -1.16, "Pt2": -1.44}, "mean_basin_volumes_Å3": {"Ca": 13.6, "Pt": 29.3, "Tl": 26.1, "Pb": 26.4}}, "ground_state": {"method": "r²SCAN", "program": "our DFT code", "energy_above_hull_meV_per_atom": 2, "magnetic_order": "none"}, "run_times": {"this_property": ["Our DFT code, r²SCAN single point with Bader charges (9 atoms, 480 k-points): 58 s on 4 vCPUs (Intel Xeon)."]}}